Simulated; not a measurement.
{"formula": "Y2Ni4Ga3Si", "space_group": "P-4m2", "property": "plasma frequency and Fermi velocity", "method": {"name": "r²SCAN", "program": "The DFT code and BoltzTraP2 26.3.1", "known_error": "In our tests on 28 metals, its plasma frequencies missed the measured ones by 13% in the median and were mostly too high, most of all in the magnets Fe and FeSn, at 1.7 and 2.6 times the measured."}, "notes": ["BoltzTraP2 interpolated the bands from 324 irreducible k-points. The sums over the Fermi surface are at 300 K, without spin–orbit coupling. The plasma frequency is Drude's, unscreened. All electrons are taken to have one mean free path λ, which isn't calculated. Correlations that make electrons heavier are left out.", "These are the figures of the magnetic order that is given, and can change much with that order."], "caution": "The crystal's structure or ground state is in some doubt; see the notes after the results.", "structure": {"cell": {"a": 4.018, "c": 9.71}, "sites": [["Y", "2g", 0, 0.5, 0.2539], ["Ni", "1a", 0, 0, 0], ["Ni", "1b", 0.5, 0.5, 0], ["Ni", "2g", 0, 0.5, 0.6247], ["Ga", "1c", 0.5, 0.5, 0.5], ["Ga", "2g", 0, 0.5, 0.8688], ["Si", "1d", 0, 0, 0.5]], "relaxed_in": "r²SCAN", "starting_structure": "a calculated one from the Alexandria database"}, "values": {"plasma_frequency_eV": 4.53, "rms_fermi_velocity_1e5_m_per_s": 4.96, "resistivity_times_mean_free_path_1e-16_ohm_m2": 12.4, "lowest_plasma_frequency_eV": 3.62, "highest_plasma_frequency_eV": 4.92, "resistivity_times_mean_free_path_along_best_axis_1e-16_ohm_m2": 10.3, "resistivity_times_mean_free_path_along_worst_axis_1e-16_ohm_m2": 20.6, "spin_polarisation_of_current_percent": 14}, "ground_state": {"method": "r²SCAN", "program": "dft", "energy_above_hull_meV_per_atom": 48, "magnetic_order": "ferromagnetic", "kind_of_order_is_decided_in_this_method": false}, "notes_on_the_results": {"notes": ["The plasma frequency is 4.92 eV in the ab plane and 3.62 along c, with a root mean square of 4.53.", "The resistivity times λ is 10.3 × 10⁻¹⁶ Ω m² in the ab plane and 20.6 along c, with a harmonic mean of 12.4.", "The mean plasma frequency is 3.43 eV for the majority spin and 2.96 eV for the minority spin, which add in squares. In these sums the two spins have 0.26 and 0.24 states per eV and atom, with root-mean-square velocities of 5.21 and 4.67 × 10⁵ m/s. With one relaxation time, the current's spin polarisation is 14%, in favour of the majority spin.", "The remaining notes are on the crystal's structure and ground state.", "The magnetic order is undecided, since the lowest states are too close to rank with confidence. DFT often gives a metal weak moments that the real one lacks, so this one's may not be real."]}, "run_times": {"this_property": ["r²SCAN single point with band energies, 5 runs (10 atoms, 576 k-points, spin-polarised): from 21 s (bands at 60 k-points) to 49 s (bands at 320 k-points) on 16 vCPUs (AMD EPYC), summing to 2.9 min.", "BoltzTraP2, band interpolation and Boltzmann transport, 3 runs (10 atoms, 17 bands): from 7 s (60 irreducible k-points) to 7 s (324 irreducible k-points) on 4 vCPUs (AMD EPYC), summing to 21 s.", "Together these used 48 vCPU-minutes."]}}